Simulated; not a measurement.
{"what": "Modifying a surface, as before an etch: OH replaced by Br, on a rearranged form of hydroxylated hexagonal La₂O₃(0001), with OH", "coverage": "1 exchange in the cell, which is 0.8 per nm², or 1/9 for each (1×1) cell of the unreconstructed face", "series": "The coverage changes, through 1, 3, 6, 9 and 12 in the cell.", "method": "Plane-wave PAW DFT in our DFT code, with a smooth cutoff centred on 570 eV, a Γ-centred 2×2 mesh, a dipole correction, and Gaussian smearing of 0.02 eV, extrapolated to zero. Slabs and gases were relaxed in r²SCAN+rVV10. RPBE, rev-vdW-DF2 and HSE06 are single points on the r²SCAN+rVV10 structures and lattice, and of those only rev-vdW-DF2 has dispersion. The cell keeps the untreated lattice, so a modified layer can be strained. Energies have no zero-point, thermal or spin–orbit terms, and none is a barrier. Each slab's energy had a search for lower electronic states, spin-polarised ones included (a lighter one in HSE06). Each gas is the lowest of a few shapes, in each functional's own lowest spin, which needn't be the measured ground state.", "starting_surface": "La₃₆H₁₂O₆₀, over 120.3 Å². The slab was cut from the bulk crystal, with 2 layers of five planes, of which the lowest is held. Water was split on it, at places that were sought with the learned potential PET-MAD and ranked in r²SCAN+rVV10. Its top layer is an oxyhydroxide, with one OH in twelve buried. Its back is bare and relaxed. The ending has many forms. This is the lowest that a search found in this cell, and an adsorbate may bring about a lower one. All that, and any count in its name, describes the surface as it was first made. A further search with nothing added, on learned potentials and then in DFT, found a rearranged form, which is the start here. Its energy against the first, in eV a cell, is -0.18 in r²SCAN+rVV10, +0.01 in RPBE and -0.14 in rev-vdW-DF2. Back bonds broken: none. New ones: none. A real surface needn't have this form.", "search": "Basin hopping with short anneals, on the learned potentials PET-MAD-XS and PET-MAD-S (1.6), which have no spin, tried 5,611 structures, with the added atoms on the surface, in its bonds and beneath it. The lowest from a search that began on the surface as it was first made was a start and a candidate too. The lowest structures with other added elements were also tried here, first on a learned potential. The surface's own atoms could move, but none was added or lost beyond the exchange, which fixes only the net composition. A structure didn't count if a molecule had come off (but for a hydride that hydrogen bonds hold), if two like added atoms had bonded, if one lay among the held atoms, or if it stood over 6 Å above the starting top. DFT calculated 18 of them and relaxed 16, with PET-MAD-S choosing the optimiser's steps. The lowest in this cell needn't be the real surface's form, nor one that it can reach.", "known_errors": "This surface's values haven't been checked against measurements. On elemental metals, r²SCAN+rVV10 overbound 14 measured adatoms by a mean 12% of their bonds (0.41 eV), and RPBE erred by 5%. Against nine measured enthalpies of reactions among main-group gases, the bare electronic energies were off by a mean 2% (0.16 eV) in r²SCAN+rVV10, 8% in RPBE, 5% in rev-vdW-DF2 and 2% in HSE06. Against four of tungsten's fluorides, which also lack spin–orbit coupling, r²SCAN+rVV10 overbound by a mean 7% (0.9 eV). Removal energies haven't been checked against measurements, and aren't etch rates. They can jump by several eV between coverages, with how well the hole heals. Of about 1,600 whose remaining atoms another calculation also reached, a fifth were over 10% lower with the rest in its lowest known form. RPBE's removal energies can be far below the others'. In one test each on Si, TiN and HfO₂, relaxing the slabs in RPBE at its own volume raised them by 1, 5 and 19% (up to 0.65 eV), which closed under a fifth of that difference. A second search, twice as hard and from another seed, ended over 0.05 eV a cell above or below the first in 3 of 78 plain overlayers, and in 33 of 76 rebuilt layers. Those 33 differed by a median 3% of the mean reaction energy (0.04 eV), and four by over 10%. On the same structures and one k-point, VASP differed from our DFT code by a mean 0.7% in both 173 reaction energies (0.01 eV) and 100 removal energies (0.03 eV).", "lowest_structure_in_r²SCAN+rVV10": "The added atoms lie on the surface, and break none of its back bonds. New bonds among the surface's own atoms: 1 La–O.", "reaction_energies_eV (negative is downhill)": [{"reaction": "OH(surface) + HBr(g) → Br(surface) + H₂O(g)", "mean_from_the_starting_surface": {"r²SCAN+rVV10": -1.68, "RPBE": -1.14, "rev-vdW-DF2": -1.48, "HSE06": -1.58}, "methods_on_its_sign": "they agree"}, {"reaction": "OH(surface) + 1/2 Br₂(g) → Br(surface) + 1/2 O₂(g) + 1/2 H₂(g)", "mean_from_the_starting_surface": {"r²SCAN+rVV10": 0.28, "RPBE": 0.74, "rev-vdW-DF2": 0.5, "HSE06": 0.49}, "methods_on_its_sign": "they agree"}], "the_modified_layer": {"about": "All in r²SCAN+rVV10, as means over each group. For the surface's own atoms, two numbers are the values before and after the modification. Bonds are judged by distance. A back bond joins two of the starting surface's atoms, other than H and terminal groups, and counts as broken once it's 25% longer or another atom has gone into it. ICOHP (more negative for a stronger covalent bond, and not a bond energy) and the bond order ICOBI come from our DFT code's own, still provisional projection, and compare only between bonds of the same elements. Bader's charges are left out where their basins are in doubt. Löwdin's depend on the projection, and show only trends. An H on an anion can lie near enough to La to count as bonded to it, here and in the removals, which is only a contact.", "added_atoms": [{"atoms": "1 Br, bonded to 3 La", "height_over_those_Å": 2.25, "Bader_charge_e": -0.79, "Löwdin_charge_e": -0.46, "Br–La": {"length_Å": 3.324, "range_Å": [3.27, 3.37], "ICOHP_eV": -1.57, "ICOBI": 0.27}}], "lowest_and_highest_added_atom_over_the_starting_top_Å": [-0.21, -0.21], "mean_distance_to_the_nearest_like_added_atom_Å": {"Br": 11.79}, "the_surface's_atoms": [{"atoms": "3 La, bonded to 1 Br of the added atoms", "rise_Å": -0.11, "Bader_charge_e": [2.17, 2.13], "change_of_Löwdin_charge_e": -0.07, "back_bonds_an_atom": {"before": 6.7, "kept": 5.7, "lost_in_the_exchange": 1.0, "new": {"O": 0.7}}, "kept_back_bonds": {"to": "O", "length_Å": [2.511, 2.487], "ICOHP_eV": [-3.16, -3.28], "ICOBI": [0.435, 0.453]}}], "broken_back_bonds_in_the_cell": 0}, "levels_eV": {"about": "The edges are the highest filled and lowest empty levels on the mesh, from the vacuum over the top face. The whole slab's are often states of its untreated back, so the upper half's take only levels with a third or more of their weight above about the starting slab's middle, and can jump by 1 eV or more as a level crosses that share. They are a thin slab's, which may be surface states, and aren't the bulk's ionisation energy or electron affinity.", "edges": {"r²SCAN+rVV10": {"before": {"whole_slab": [-4.64, -0.8], "upper_half": [-4.64, -0.8]}, "after": {"whole_slab": [-5.08, -1.01], "upper_half": [-5.08, -1.01]}}, "HSE06": {"before": {"whole_slab": [-5.26, -0.8], "upper_half": [-5.26, -0.8]}, "after": {"whole_slab": [-5.69, -0.97], "upper_half": [-5.69, -0.97]}}}, "rise_of_the_vacuum_level_over_the_held_atoms'_potential": {"r²SCAN+rVV10": 0.39, "RPBE": 0.39, "rev-vdW-DF2": 0.38, "HSE06": 0.39}}, "other_structures": {"others_that_r²SCAN+rVV10_relaxed_to_within_0.01_to_0.2_eV_a_cell": 2, "some_with_other_sites_or_bonds (which needn't be the next lowest)": [{"r²SCAN+rVV10_energy_above_this_one_eV_a_cell": 0.29, "added_atoms": "1 Br bonded to 3 La. Broken bonds of the surface's own: 1. New ones: 6."}]}, "structure": {"about": "Relaxed in r²SCAN+rVV10, in Cartesian Å, and without its 66 deepest atoms.", "cell": [[11.786, 0.0, 0.0], [-5.893, 10.207, 0.0], [0.0, 0.0, 32.0]], "added": ["Br 0.02 6.91 14.08"], "others": ["H -1.87 3.82 14.31", "H 1.76 3.72 14.26", "H -3.72 6.75 14.24", "H -1.23 9.53 14.16", "H 1.55 9.79 14.15", "H 3.66 6.82 14.12", "H 7.43 2.38 13.69", "H -4.07 9.27 13.64", "H 4.08 2.23 13.55", "O -1.65 9.95 13.39", "O -1.92 3.61 13.37", "O 1.78 3.59 13.31", "O 7.91 6.70 13.30", "O 1.80 10.04 13.26", "O 3.86 6.77 13.18", "O -4.49 9.42 12.78", "O 7.30 2.57 12.76", "O 4.18 2.46 12.62", "La 9.48 1.37 11.93", "La -0.06 4.46 11.92", "La 8.07 4.72 11.88", "La -2.16 8.07 11.83", "La 5.85 7.66 11.81", "La 3.60 4.69 11.81", "La 2.01 1.35 11.81", "La 5.82 0.82 11.75", "La 2.13 8.10 11.75", "O 4.24 9.37 11.49", "O -0.14 2.15 11.41", "O 5.85 5.22 11.36", "O 1.62 5.89 11.15", "O -1.70 5.90 11.14", "O -0.04 8.64 11.06", "H 5.85 3.68 10.74", "H 5.54 10.04 10.73", "O 9.23 3.25 10.41", "O 3.63 0.18 10.39", "O 7.81 0.36 10.32", "O -4.08 7.21 10.32", "O 2.34 3.24 10.29"]}, "run_times": ["r²SCAN+rVV10 relaxation of the starting surface in our DFT code, with other functionals' single points, 2 runs (108 atoms): 783 to 1,994 s each on 16 vCPUs (AMD EPYC, Intel Xeon).", "r²SCAN+rVV10 relaxations of a gas in our DFT code, with other functionals' single points, 5 runs (2 to 3 atoms): 29 to 800 s each on 8 vCPUs (AMD EPYC).", "r²SCAN+rVV10 relaxations with the treatment undone, in our DFT code (108 atoms): 442 s on 16 vCPUs (AMD EPYC).", "HSE06 single points in our DFT code, from r²SCAN+rVV10's states, 2 runs (107 to 108 atoms): 1,208 to 1,363 s each on 32 vCPUs (AMD EPYC, Intel Xeon).", "basin hopping on the learned potentials PET-MAD-XS and PET-MAD-S (1.6), 3 runs (107 atoms): 768 to 1,104 s each on 16 vCPUs (AMD EPYC, Intel Xeon).", "r²SCAN+rVV10 relaxations of a coverage's candidates in our DFT code, with other functionals' single points (107 atoms): 9,515 s on 16 vCPUs (Intel Xeon Platinum 8488C).", "relaxations with a learned potential, and not DFT (107 atoms): 2 s on one shared H100.", "a look for atoms to remove, on the learned potential PET-MAD-S (1.6): 4 s on 16 vCPUs (Intel Xeon)."]}